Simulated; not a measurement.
{"formula": "Sc9In3N2", "space_group": "P-3m1", "property": "phonon spectrum", "method": {"name": "harmonic phonons by finite displacements in r²SCAN", "program": "The DFT code for the forces and phonopy 4.13 for the interpolation, with our own scripts for the force constants and sums", "known_error": "In our tests on crystals that r²SCAN makes magnetic metals, the highest optical frequency at Γ, without any longitudinal shift, was typically 4% from the measured one and at worst 19% (12 crystals), but it gave a stable ferromagnet (hcp Co) a large imaginary mode in two programs."}, "notes": ["The force constants are from frozen waves at 4 distinct wavevectors, on a superlattice that is at least 12 Å across.", "The electrons are smeared by 0.15 eV, which weakens any anomaly that comes from the Fermi surface.", "The sums over the modes are given whether or not the crystal survives to each temperature, and leave out anharmonicity, thermal expansion, the electrons' part and the spins' part.", "The k-points can move a metal's low modes far: in our tests a denser mesh raised one by half in one metal, and made a large imaginary one real in another.", "The spectrum is that of this magnetic state, and weak moments that the real metal lacks could hide an instability.", "An instability that the Fermi surface causes between the calculated wavevectors could be missed, as could a weak one to a uniform strain.", "The Debye temperature is that of a Debye spectrum with the same mean frequency, and can lie far from the usual one, which rests on the sound waves.", "The dispersion's lines are in the reciprocal axes of the conventional cell, and run from Γ up to the wave that doubles the primitive cell. A point with * is interpolated, which is least sure for the lowest branches, and can make a real mode imaginary."], "caution": "The crystal's structure or ground state is in some doubt; see the notes after the results.", "values": {"has_imaginary_modes": false, "highest_frequency_cm-1": 452, "optical_frequencies_at_gamma_cm-1": [101, 101, 107, 107, 117, 119, 131, 131, 135, 135, 141, 146, 147, 147, 147, 174, 174, 203, 203, 203, 210, 210, 210, 214, 215, 215, 227, 227, 263, 263, 263, 265, 334, 431, 433, 433, 448, 452, 452], "frequencies_at_zone_boundary_cm-1": {"A": [52, 52, 76, 76, 103, 110, 113, 113, 113, 118, 118, 119, 139, 139, 153, 153, 154, 175, 184, 189, 189, 191, 191, 194, 203, 203, 224, 228, 228, 228, 228, 254, 258, 258, 271, 331, 433, 433, 440, 442, 450, 450], "M": [81, 83, 91, 100, 106, 107, 110, 115, 116, 121, 136, 145, 147, 156, 166, 167, 170, 172, 178, 179, 180, 184, 184, 195, 196, 201, 206, 212, 212, 224, 233, 237, 243, 248, 284, 308, 428, 436, 440, 443, 444, 450], "L": [88, 97, 98, 103, 104, 107, 115, 117, 123, 136, 138, 142, 143, 148, 154, 155, 158, 168, 172, 175, 180, 188, 189, 191, 196, 206, 214, 215, 220, 221, 229, 233, 247, 251, 282, 313, 427, 435, 438, 440, 440, 445]}, "dispersion_cm-1": {"(ζ, 0, 0)": {"ζ = 0": [0, 0, 0, 101, 101, 107, 107, 117, 119, 131, 131, 135, 135, 141, 146, 147, 147, 147, 174, 174, 203, 203, 203, 210, 210, 210, 214, 215, 215, 227, 227, 263, 263, 263, 265, 334, 431, 433, 433, 448, 452, 452], "ζ = 1/4*": [47, 50, 84, 101, 106, 109, 110, 113, 114, 123, 137, 142, 142, 145, 150, 152, 155, 157, 180, 185, 192, 193, 195, 199, 205, 206, 212, 216, 219, 222, 224, 252, 256, 256, 273, 323, 430, 434, 436, 447, 449, 451], "ζ = 1/2": [81, 83, 91, 100, 106, 107, 110, 115, 116, 121, 136, 145, 147, 156, 166, 167, 170, 172, 178, 179, 180, 184, 184, 195, 196, 201, 206, 212, 212, 224, 233, 237, 243, 248, 284, 308, 428, 436, 440, 443, 444, 450]}, "(ζ, ζ, 0)": {"ζ = 0": [0, 0, 0, 101, 101, 107, 107, 117, 119, 131, 131, 135, 135, 141, 146, 147, 147, 147, 174, 174, 203, 203, 203, 210, 210, 210, 214, 215, 215, 227, 227, 263, 263, 263, 265, 334, 431, 433, 433, 448, 452, 452], "ζ = 1/3*": [88, 88, 90, 104, 105, 105, 111, 117, 117, 135, 139, 139, 158, 158, 162, 162, 164, 168, 177, 177, 182, 184, 184, 187, 200, 204, 204, 209, 224, 224, 234, 234, 238, 243, 295, 295, 433, 433, 437, 440, 449, 449], "ζ = 1/2": [81, 83, 91, 100, 106, 107, 110, 115, 116, 121, 136, 145, 147, 156, 166, 167, 170, 172, 178, 179, 180, 184, 184, 195, 196, 201, 206, 212, 212, 224, 233, 237, 243, 248, 284, 308, 428, 436, 440, 443, 444, 450]}, "(0, 0, ζ)": {"ζ = 0": [0, 0, 0, 101, 101, 107, 107, 117, 119, 131, 131, 135, 135, 141, 146, 147, 147, 147, 174, 174, 203, 203, 203, 210, 210, 210, 214, 215, 215, 227, 227, 263, 263, 263, 265, 334, 431, 433, 433, 448, 452, 452], "ζ = 1/4*": [32, 32, 63, 90, 90, 112, 112, 114, 120, 123, 123, 126, 139, 139, 149, 150, 150, 167, 179, 179, 190, 201, 201, 205, 206, 206, 220, 221, 221, 228, 228, 257, 261, 261, 269, 332, 433, 433, 434, 447, 451, 451], "ζ = 1/2": [52, 52, 76, 76, 103, 110, 113, 113, 113, 118, 118, 119, 139, 139, 153, 153, 154, 175, 184, 189, 189, 191, 191, 194, 203, 203, 224, 228, 228, 228, 228, 254, 258, 258, 271, 331, 433, 433, 440, 442, 450, 450]}}, "density_of_states": {"bin_width_cm-1": 25, "percent_of_modes": [0, 1, 2, 6, 15, 10, 12, 13, 13, 8, 4, 2, 2, 0, 0, 0, 0, 14, 0]}, "mean_frequency_cm-1": 210, "mean_frequency_by_element_cm-1": {"Sc": 195, "In": 115, "N": 419}, "debye_temperature_of_the_mean_frequency_K": 403, "widest_gap_cm-1": 92, "branch_groups": [{"branches": 36, "range_cm-1": [0, 334], "kinetic_energy_percent": {"Sc": 74, "In": 25}}, {"branches": 6, "range_cm-1": [426, 452], "kinetic_energy_percent": {"N": 91}}], "zero_point_energy_meV_per_atom": 39.1, "vibrational_free_energy_meV_per_atom": {"50 K": 39, "100 K": 36, "200 K": 21, "298 K": -4, "600 K": -123, "1000 K": -340}, "vibrational_entropy_J_per_K_mol_atoms": {"50 K": 2.0, "100 K": 8.4, "200 K": 20.3, "298 K": 28.9, "600 K": 45.4, "1000 K": 57.9}, "isochoric_heat_capacity_J_per_K_mol_atoms": {"50 K": 5.2, "100 K": 13.5, "200 K": 20.3, "298 K": 22.6, "600 K": 24.3, "1000 K": 24.7}, "isochoric_specific_heat_at_298_K_J_per_g_K": 0.407, "mean_on_site_force_constant_N_per_m": {"Sc": 112, "In": 95, "N": 149}, "rms_displacement_along_one_axis_at_298_K_Å": {"Sc": 0.081, "In": 0.079, "N": 0.075}, "rms_displacement_along_one_axis_at_0_K_Å": {"Sc": 0.046, "In": 0.037, "N": 0.056}, "rms_displacement_by_axis_at_298_K_Å": {"Sc": {"c": 0.081, "perpendicular to c": 0.082}, "In": {"c": 0.079, "perpendicular to c": 0.079}, "N": {"c": 0.075, "perpendicular to c": 0.075}}}, "structure": {"cell": {"a": 6.338, "c": 7.782}, "sites": [["Sc", "3e", 0.5, 0, 0], ["Sc", "6i", 0.1697, 0.8303, 0.3294], ["In", "1a", 0, 0, 0], ["In", "2d", "1/3", "2/3", 0.6652], ["N", "2d", "1/3", "2/3", 0.162]], "relaxed_in": "r²SCAN", "starting_structure": "a calculated one from the Alexandria database"}, "ground_state": {"method": "r²SCAN", "program": "dft", "energy_above_hull_meV_per_atom": 29, "magnetic_order": "ferromagnetic", "kind_of_order_is_decided_in_this_method": false}, "notes_on_the_results": {"notes": ["The zone's boundary is listed only where a wave doubles the cell. The softest mode there has 55% of its kinetic energy on Sc and 41% on In, and moves the atoms mostly perpendicular to c.", "The forces are those of its calculated ferromagnetic order at 0 K.", "The remaining notes are on the crystal's structure and ground state.", "The magnetic order is undecided, since the lowest states are too close to rank with confidence. DFT often gives a metal weak moments that the real one lacks, so this one's may not be real."]}, "run_times": {"this_property": ["r²SCAN single point, 48 runs (spin-polarised): from 21 s (14 atoms, 8×8×8 k-mesh) to 17 min (28 atoms, 256 k-points) on 16 vCPUs, summing to 6.3 h.", "phonopy, phonon spectrum and thermal properties from given force constants (14 atoms): 1 s on 4 vCPUs (AMD EPYC).", "phonopy, phonon density of states from given force constants (14 atoms): 1 s on 4 vCPUs (AMD EPYC).", "phonopy, phonon dispersion from given force constants (14 atoms): 2 s on 4 vCPUs (AMD EPYC).", "Together these used 101 vCPU-hours."]}}